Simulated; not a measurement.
{"formula": "Nd2HfS5", "space_group": "Pnma", "property": "phonon spectrum", "method": {"name": "harmonic phonons by finite displacements in r²SCAN", "program": "Our DFT code for the forces and phonopy 4.13 for the interpolation, with our own scripts for the force constants and sums", "known_error": "In our tests of r²SCAN on insulators without moments, the highest optical frequency at Γ, without any longitudinal shift, was typically 1.3% from the measured one (91 crystals) and the entropy at 298 K 1.2% (62), with nine in ten within about 6 and 4%, but one soft polar mode was 30% too low."}, "notes": ["The force constants are from frozen waves at 8 distinct wavevectors, on a superlattice that is at least 14 Å across.", "The LO–TO splitting is from Born charges and ε∞ found by perturbation theory in our DFT code with r²SCAN.", "The optical frequencies at Γ are without the shift of the longitudinal modes.", "The sums over the modes are given whether or not the crystal survives to each temperature, and leave out anharmonicity and thermal expansion.", "The sums also lack the part of the 4f electrons that are held in the core.", "An instability between the calculated wavevectors could be missed, as could a weak one to a uniform strain.", "The Debye temperature is that of a Debye spectrum with the same mean frequency, and can lie far from the usual one, which rests on the sound waves.", "The dispersion's lines are in the reciprocal axes of the conventional cell, and run from Γ up to the wave that doubles the primitive cell. A point with * is interpolated, which is least sure for the lowest branches, and can make a real mode imaginary. At ζ = 0 the longitudinal modes have their shift for that direction. Only the lowest and the highest modes are listed, and … stands for the rest.", "Wavevectors q are in the reciprocal axes of the conventional cell.", "Our tests of these vibrations against measurement had no crystal with a partly filled 4f shell in the core.", "The values leave out spin–orbit coupling.", "The remaining notes are on the crystal's structure and ground state.", "Nd is calculated as trivalent, with its 4f electrons held in the core, so their moment and levels are left out. Its PAW file is pslibrary's, regenerated with an added f projector that was set by agreement with VASP.", "The gap in r²SCAN is typically 20 to 30% too narrow, by our tests.", "The ground state's values with spin–orbit coupling are our DFT code's without it, plus the changes that VASP finds in r²SCAN, since our DFT code can't add it with our PAW files that hold 4f electrons in the core."], "structure": {"cell": {"a": 11.616, "b": 7.995, "c": 7.384}, "sites": [["Nd", "8d", 0.1756, 0.001, 0.0371], ["Hf", "4c", 0.4929, 0.25, 0.0725], ["S", "4c", 0.2053, 0.25, 0.3244], ["S", "4c", 0.3161, 0.25, 0.8457], ["S", "4c", 0.4951, 0.25, 0.4417], ["S", "8d", 0.0839, 0.0345, 0.6658]], "relaxed_in": "r²SCAN", "starting_structure": "a calculated one from the Materials Project"}, "values": {"has_imaginary_modes": false, "highest_frequency_cm-1": 348, "optical_frequencies_at_gamma_cm-1": [57, 58, 65, 72, 74, 74, 77, 79, 81, 87, 88, 90, 96, 98, 100, 101, 104, 106, 107, 108, 111, 112, 112, 116, 117, 119, 133, 136, 136, 138, 142, 150, 160, 163, 167, 174, 174, 176, 178, 184, 185, 206, 208, 208, 209, 213, 214, 215, 215, 218, 218, 219, 222, 224, 225, 226, 233, 236, 237, 238, 243, 244, 246, 247, 252, 257, 262, 264, 267, 271, 273, 273, 276, 276, 279, 289, 295, 296, 297, 298, 299, 300, 302, 316, 320, 322, 322, 324, 334, 336, 339, 341, 347], "highest_longitudinal_frequency_at_gamma_cm-1": 348, "frequencies_at_zone_boundary_cm-1": {"q = (1/2, 0, 0)": [33, 33, 40, 40, 64, 64, 71, 71, 76, 76, 84, 84, 85, 85, 93, 93, 93, 93, 100, 100, 103, 103, 105, 105, 108, 108, 128, 128, 132, 132, 134, 134, 137, 137, 159, 159, 168, 168, 176, 176, 178, 178, 182, 182, 208, 208, 209, 209, 213, 213, 215, 215, 217, 217, 220, 220, 230, 230, 232, 232, 236, 236, 247, 247, 249, 249, 254, 254, 256, 256, 270, 270, 271, 271, 276, 276, 282, 282, 295, 295, 298, 298, 298, 298, 309, 309, 320, 320, 322, 322, 328, 328, 339, 339, 343, 343], "q = (0, 0, 1/2)": [48, 48, 60, 60, 66, 66, 78, 78, 80, 80, 85, 85, 86, 86, 93, 93, 93, 93, 96, 96, 97, 97, 99, 99, 109, 109, 124, 124, 135, 135, 137, 137, 141, 141, 158, 158, 162, 162, 165, 165, 178, 178, 185, 185, 198, 198, 205, 205, 207, 207, 213, 213, 215, 215, 230, 230, 233, 233, 236, 236, 239, 239, 242, 242, 250, 250, 252, 252, 255, 255, 259, 259, 270, 270, 282, 282, 286, 286, 296, 296, 297, 297, 303, 303, 311, 311, 312, 312, 316, 316, 327, 327, 342, 342, 346, 346], "q = (1/2, 1/2, 0)": [52, 52, 52, 52, 67, 67, 67, 67, 88, 88, 88, 88, 95, 95, 95, 95, 99, 99, 99, 99, 112, 112, 112, 112, 117, 117, 117, 117, 130, 130, 130, 130, 136, 136, 136, 136, 166, 166, 166, 166, 175, 175, 175, 175, 205, 205, 205, 205, 216, 216, 216, 216, 224, 224, 224, 224, 234, 234, 234, 234, 241, 241, 241, 241, 247, 247, 247, 247, 264, 264, 264, 264, 275, 275, 275, 275, 281, 281, 281, 281, 306, 306, 306, 306, 316, 316, 316, 316, 328, 328, 328, 328, 338, 338, 338, 338], "q = (0, 1/2, 0)": [56, 56, 60, 60, 66, 66, 70, 70, 77, 77, 86, 86, 87, 87, 94, 94, 101, 101, 109, 109, 111, 111, 113, 113, 115, 115, 119, 119, 122, 122, 135, 135, 135, 135, 139, 139, 164, 164, 167, 167, 175, 175, 175, 175, 204, 204, 208, 208, 213, 213, 219, 219, 222, 222, 224, 224, 232, 232, 236, 236, 239, 239, 243, 243, 247, 247, 255, 255, 258, 258, 264, 264, 269, 269, 278, 278, 281, 281, 286, 286, 305, 305, 311, 311, 312, 312, 320, 320, 320, 320, 335, 335, 336, 336, 340, 340], "q = (0, 1/2, 1/2)": [61, 61, 64, 64, 75, 75, 77, 77, 84, 84, 85, 85, 88, 88, 90, 90, 93, 93, 93, 93, 103, 103, 107, 107, 121, 121, 128, 128, 132, 132, 133, 133, 141, 141, 142, 142, 163, 163, 165, 165, 177, 177, 178, 178, 196, 196, 202, 202, 214, 214, 221, 221, 224, 224, 224, 224, 231, 231, 232, 232, 233, 233, 241, 241, 246, 246, 250, 250, 258, 258, 262, 262, 265, 265, 275, 275, 289, 289, 299, 299, 300, 300, 301, 301, 311, 311, 314, 314, 323, 323, 334, 334, 337, 337, 340, 340], "q = (1/2, 0, 1/2)": [62, 62, 65, 65, 68, 68, 70, 70, 74, 74, 83, 83, 86, 86, 93, 93, 94, 94, 95, 95, 98, 98, 100, 100, 111, 111, 119, 119, 134, 134, 134, 134, 153, 153, 155, 155, 163, 163, 163, 163, 178, 178, 184, 184, 196, 196, 204, 204, 206, 206, 213, 213, 220, 220, 232, 232, 233, 233, 233, 233, 236, 236, 244, 244, 245, 245, 256, 256, 257, 257, 257, 257, 270, 270, 282, 282, 288, 288, 294, 294, 299, 299, 303, 303, 310, 310, 311, 311, 321, 321, 323, 323, 342, 342, 346, 346], "q = (1/2, 1/2, 1/2)": [66, 66, 66, 66, 76, 76, 76, 76, 83, 83, 83, 83, 86, 86, 86, 86, 88, 88, 88, 88, 113, 113, 113, 113, 125, 125, 125, 125, 132, 132, 132, 132, 140, 140, 140, 140, 164, 164, 164, 164, 177, 177, 177, 177, 198, 198, 198, 198, 217, 217, 217, 217, 224, 224, 224, 224, 232, 232, 232, 232, 236, 236, 236, 236, 248, 248, 248, 248, 259, 259, 259, 259, 272, 272, 272, 272, 294, 294, 294, 294, 300, 300, 300, 300, 314, 314, 314, 314, 327, 327, 327, 327, 339, 339, 339, 339]}, "dispersion_cm-1": {"(ζ, 0, 0)": {"ζ = 0": [0, 0, 0, 57, 58, 65, 72, 74, 74, 77, 79, 81, 87, 88, 90, 96, 98, "…", 334, 336, 339, 341, 347], "ζ = 1/4*": [18, 21, 29, 52, 54, 66, 73, 75, 75, 79, 79, 84, 86, 86, 91, "…", 334, 337, 339, 341, 346], "ζ = 1/2": [33, 33, 40, 40, 64, 64, 71, 71, 76, 76, 84, 84, 85, 85, 93, 93, 93, 93, 100, 100, 103, 103, 105, 105, 108, 108, 128, 128, 132, 132, "…", 320, 320, 322, 322, 328, 328, 339, 339, 343, 343]}, "(0, ζ, 0)": {"ζ = 0": [0, 0, 0, 57, 58, 65, 72, 74, 74, 77, 79, 81, 87, 89, 90, 96, 98, "…", 334, 336, 339, 341, 347], "ζ = 1/4*": [30, 32, 53, 60, 64, 69, 70, 73, 77, 78, 79, 82, 83, 89, 92, "…", 332, 335, 338, 339, 346], "ζ = 1/2": [56, 56, 60, 60, 66, 66, 70, 70, 77, 77, 86, 86, 87, 87, 94, 94, 101, 101, 109, 109, 111, 111, 113, 113, 115, 115, 119, 119, 122, 122, "…", 320, 320, 320, 320, 335, 335, 336, 336, 340, 340]}, "(0, 0, ζ)": {"ζ = 0": [0, 0, 0, 57, 58, 65, 73, 74, 74, 77, 79, 81, 87, 88, 90, 96, 98, "…", 334, 336, 339, 341, 348], "ζ = 1/4*": [27, 34, 52, 61, 62, 65, 70, 73, 73, 76, 79, 85, 88, 89, 91, "…", 331, 337, 343, 343, 347], "ζ = 1/2": [48, 48, 61, 61, 66, 66, 78, 78, 80, 80, 85, 85, 86, 86, 93, 93, 93, 93, 96, 96, 97, 97, 99, 99, 109, 109, 124, 124, 135, 135, "…", 312, 312, 316, 316, 327, 327, 342, 342, 346, 346]}}, "density_of_states": {"bin_width_cm-1": 20, "percent_of_modes": [0, 1, 2, 7, 11, 6, 7, 3, 7, 2, 8, 10, 8, 6, 6, 8, 6, 2]}, "mean_frequency_cm-1": 196, "mean_frequency_by_element_cm-1": {"Nd": 113, "Hf": 116, "S": 245}, "debye_temperature_of_the_mean_frequency_K": 376, "widest_gap_cm-1": 0, "zero_point_energy_meV_per_atom": 36.5, "vibrational_free_energy_meV_per_atom": {"50 K": 36, "100 K": 33, "200 K": 16, "298 K": -10, "600 K": -135, "1000 K": -358}, "vibrational_entropy_J_per_K_mol_atoms": {"50 K": 2.9, "100 K": 9.5, "200 K": 21.7, "298 K": 30.5, "600 K": 47.2, "1000 K": 59.7}, "isochoric_heat_capacity_J_per_K_mol_atoms": {"50 K": 5.9, "100 K": 13.8, "200 K": 20.8, "298 K": 22.9, "600 K": 24.4, "1000 K": 24.7}, "isochoric_specific_heat_at_298_K_J_per_g_K": 0.292, "mean_on_site_force_constant_N_per_m": {"Nd": 127, "Hf": 183, "S": 121}, "rms_displacement_along_one_axis_at_298_K_Å": {"Nd": 0.08, "Hf": 0.074, "S": 0.083}, "rms_displacement_along_one_axis_at_0_K_Å": {"Nd": 0.035, "Hf": 0.032, "S": 0.049}, "rms_displacement_by_axis_at_298_K_Å": {"Nd": {"a": 0.085, "b": 0.072, "c": 0.082}, "Hf": {"a": 0.076, "b": 0.074, "c": 0.073}, "S": {"a": 0.088, "b": 0.08, "c": 0.081}}}, "ground_state": {"method": "r²SCAN", "program": "our DFT code", "energy_above_hull_meV_per_atom": 0, "magnetic_order_without_4f_moments": "none"}, "notes_on_the_results": {"notes": ["The zone's boundary is listed only where a wave doubles the cell. The softest mode there has 55% of its kinetic energy on Nd, 23% on Hf and 22% on S, and moves the atoms mostly along c. Nd moves furthest.", "The spectrum has no gap wider than 6 cm⁻¹."]}, "run_times": {"this_property": ["Our DFT code, r²SCAN single point, 120 runs: from 30 s (32 atoms, 64 k-points) to 4.5 min (64 atoms, 32 k-points) on 16 vCPUs, summing to 4.0 h.", "Our DFT code, r²SCAN DFPT permittivity and Born charges with their ground state (32 atoms, 36 k-points, 144-point k-mesh for the field's response in a reduced basis): 12 min on 16 vCPUs (AMD EPYC).", "phonopy, phonon spectrum and thermal properties from given force constants (32 atoms): 5 s on 4 vCPUs (AMD EPYC).", "phonopy, phonon density of states from given force constants (32 atoms): 2 s on 4 vCPUs (AMD EPYC).", "phonopy, phonon dispersion from given force constants (32 atoms): 2 s on 4 vCPUs (AMD EPYC).", "Together these used 67 vCPU-hours."]}}